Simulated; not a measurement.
{"formula": "Fr2LiMoBr6", "space_group": "Fm-3m", "property": "electric field gradients and quadrupole couplings", "method": {"name": "r²SCAN+U+rVV10 (U = 2.7 eV on Mo)", "program": "dft", "known_error": "In our tests on 74 crystals, none a known magnet or with a U, 83 quadrupole couplings lay typically 10% from the measured ones, but small ones can be far off, and in four salts with nearly degenerate d orbitals Fe's Mössbauer splittings were mostly 1.6 to 3 times too large."}, "notes": ["The gradients are for atoms at rest. Vzz is the tensor's principal value of largest size. A coupling is the size of eQVzz/h, for the isotope's tabulated quadrupole moment Q (Stone, IAEA, INDC(NDS)-0833, 2021).", "We haven't compared a gradient at Fr with measurement, so the known error doesn't cover it.", "The gradients are those of the magnetic state, whose order, uneven filling of the orbitals or slight distortion can give a site a gradient or an asymmetry that the structure's symmetry forbids. Where it makes a site's atoms differ, the largest is given. An NQR line leaves out the hyperfine field of that order, which would split it.", "The values leave out spin–orbit coupling.", "The remaining notes are on the crystal's structure and ground state.", "Nearly all the compounds of Fr from which the hull is built are copies of like elements' compounds, so a missing competing phase is likelier than usual.", "r²SCAN+U+rVV10 can choose the wrong magnetic order, or give one to a crystal that really has none."], "caution": "The crystal's structure or ground state is in some doubt; see the notes after the results.", "structure": {"cell": {"a": 10.792}, "sites": [["Fr", "8c", 0.25, 0.25, 0.25], ["Li", "4a", 0, 0, 0], ["Mo", "4b", 0.5, 0.5, 0.5], ["Br", "24e", 0.2561, 0, 0]], "relaxed_in": "r²SCAN+U+rVV10 (U = 2.7 eV on Mo)", "starting_structure": "a guess, made by putting other elements into another crystal's structure, with its cell estimated from like compounds, by learned potentials and a fit to DFT's volumes"}, "values": {"sites": {"Fr": {"Vzz_1e21_V_per_m2": 0.012, "asymmetry": 0.0}, "Li": {"Vzz_1e21_V_per_m2": 0.0}, "Mo": {"Vzz_1e21_V_per_m2": -0.007, "asymmetry": 0.0, "isotope": "95Mo", "quadrupole_coupling_size_MHz": 0.0035, "highest_NQR_line_MHz": 0.001}, "Br": {"Vzz_1e21_V_per_m2": 27.0, "asymmetry": 0.0, "Vzz_axis": "along ⟨100⟩ (along its bonds to Li and Mo)", "isotope": "79Br", "quadrupole_coupling_size_MHz": 202, "highest_NQR_line_MHz": 101}}}, "ground_state": {"method": "r²SCAN+U+rVV10", "program": "dft", "energy_above_hull_meV_per_atom": 4, "magnetic_order": "antiferromagnetic"}, "notes_on_the_results": {"notes": ["Among the atoms of Br, Vzz lies along 3 different directions.", "By Löwdin's projections, Br's p orbital along the axis of Vzz holds 1.71 electrons, and the two across it 1.94 each on average. These counts move charge from anions to cations, so they compare only between sites with like neighbours, and to about 0.03 electron. In our tests such counts followed large changes of a gradient, but not always those of about 10%.", "The remaining notes are on the crystal's structure and ground state.", "The gap in r²SCAN+U+rVV10 may be too narrow, but a U on Mo or W can also open a gap in a crystal that is really a metal."]}, "run_times": {"this_property": ["r²SCAN+U+rVV10 single point with electric field gradients (20 atoms, 64 k-points, spin-polarised): 48 s on 16 vCPUs (Intel Xeon).", "r²SCAN+U+rVV10 single point (20 atoms, 64 k-points, spin-polarised): 22 s on 16 vCPUs (AMD EPYC).", "Together these used 19 vCPU-minutes."]}}